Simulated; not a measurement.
{"formula": "V4O7", "space_group": "P-1", "property": "relaxed structure and ground state", "method": {"name": "PBE+D3", "program": "dft", "in_general": "The crystal is relaxed with density functional theory in a plane-wave PAW code, using PBE+D3, with spin. That is PBE, a GGA functional, with the D3(BJ) correction for dispersion forces. DFT starts from a learned potential's guess (PET-MAD or PET-OMat) where that lies near the starting structure, and from the starting structure too where the guess goes far. A few collinear magnetic orders are tried wherever a moment survives, and the relaxation keeps the starting symmetry unless such an order lowers it. All this is at 0 K, for perfectly ordered crystals, without zero-point energy, spin–orbit coupling or a Hubbard U.", "caveats": ["The ground state's runs didn't search the filling of the open d or f shell, so a state of lower energy, perhaps with a gap, may have been missed."]}, "structure": {"cell": {"a": 5.508, "b": 6.756, "c": 6.999, "alpha": 64.44, "beta": 70.65, "gamma": 75.17}, "sites": [["V", "2i", 0.1816, 0.1035, 0.2587], ["V", "2i", 0.187, 0.0932, 0.7615], ["V", "2i", 0.2813, 0.6291, 0.5845], ["V", "2i", 0.29, 0.6285, 0.0819], ["O", "2i", 0.0279, 0.1729, 0.0187], ["O", "2i", 0.0843, 0.39, 0.2579], ["O", "2i", 0.1705, 0.7751, 0.2979], ["O", "2i", 0.2073, 0.9471, 0.5646], ["O", "2i", 0.3539, 0.3337, 0.5904], ["O", "2i", 0.3991, 0.5321, 0.8399], ["O", "2i", 0.4714, 0.8973, 0.8627]], "relaxed_in": "PBE+D3", "starting_structure": "a measured one from the Crystallography Open Database", "before_relaxation": {"space_group": "P-1", "cell": {"a": 5.514, "b": 6.797, "c": 7.004, "alpha": 63.97, "beta": 70.7, "gamma": 75.46}, "sites": [["V", "2i", 0.1816, 0.0997, 0.2593], ["V", "2i", 0.1856, 0.104, 0.7573], ["V", "2i", 0.2655, 0.6385, 0.5852], ["V", "2i", 0.296, 0.6242, 0.0789], ["O", "2i", 0.0247, 0.1714, 0.0194], ["O", "2i", 0.092, 0.4056, 0.254], ["O", "2i", 0.1695, 0.7746, 0.2974], ["O", "2i", 0.2045, 0.95, 0.5675], ["O", "2i", 0.3571, 0.328, 0.5918], ["O", "2i", 0.3945, 0.5276, 0.8405], ["O", "2i", 0.4582, 0.8896, 0.8714]]}}, "values": {"volume_Å3_per_atom": 9.99, "density_g_per_cm3": 4.77, "formation_energy_eV_per_atom": -2.333, "band_gap_eV": 0.0, "magnetic_order": "ferromagnetic", "net_spin_moment_μB_per_formula_unit": 6.0, "largest_atomic_spin_moment_μB": 1.24}, "measured": ["Measured at an unlisted temperature: a = 5.514 Å, b = 6.797 Å, c = 7.004 Å, α = 63.97°, β = 70.70° and γ = 75.46° (Marezio et al., Journal of Solid State Chemistry 6, 419, 1973; COD 1528718). The relaxed volume is 0.5% smaller. In the measured cell, the relaxed fractional coordinates put every atom within 0.12 Å of its measured place."], "notes_on_the_results": {"notes": ["Relaxed V₄O₇: space group P-1, 22 atoms in the primitive cell, 9.99 Å³ per atom, 4.77 g/cm³", "Neighbours: V1, V2, V3 and V4 have 6 O at 1.81 to 2.13 Å [VO₆ octahedron, uneven bonds, angles 77 to 106°]. O1 and O4 have 4 V at 1.95 to 2.12 Å. O2, O5, O6 and O7 have 3 V at 1.81 to 2.04 Å. O3 has 4 V (1 at 2.00, 2 at 2.04 and 1 at 2.13 Å). The shortest V–V distance is 2.75 Å.", "Formation energy: −2.333 eV per atom, from bcc V (space group Im-3m) and O₂ molecules.", "Magnetism: ferromagnetic, with a net moment of 6.00 μB per formula unit (μ₀M = 0.636 T). The moments within atomic spheres, whose radii are about 0.4 of each atom's shortest bond and so grow with it, are V1 1.07, V2 1.09, V3 1.24, V4 1.18, O2 −0.06, O5 −0.07, O6 −0.07, O7 −0.06 μB.", "This is the lowest state found from 46 collinear starts. On the structure relaxed from parallel spins, rougher runs with fewer k-points give the states these energies in meV per V, by the share of pairs that are opposed: parallel, 0; none of V4–V4 at 2.75 Å, none of V1–V2 at 2.76 Å, all of V3–V3 at 2.83 Å, none of V1–V3 at 2.91 Å, none of V1–V2 at 3.37 Å, none of V2–V3 at 3.40 Å and all at 3.49 Å, +27; none of V4–V4 at 2.75 Å, all of V1–V2 at 2.76 Å, none of V3–V3 at 2.83 Å, all of V1–V3 at 2.91 Å, none of V1–V2 at 3.37 Å, none of V2–V3 at 3.40 Å and none at 3.49 Å, +27; all of V4–V4 at 2.75 Å, none of V1–V2 at 2.76 Å, none of V3–V3 at 2.83 Å, none of V1–V3 at 2.91 Å, none of V1–V2 at 3.37 Å, none of V2–V3 at 3.40 Å and none at 3.49 Å, +44. With each relaxed and with the full k-points, the best other state of short period lies 21 meV per V higher. An order that turns over less often, as with two layers up and two down, or unevenly, as with one spin in four, lies closer to parallel spins, at +16.8 meV per V with the full k-points, but isn't counted as the best other state. The list leaves out further states, from +34 up.", "Band gap (PBE+D3): none, so it is a metal. The density of states at the Fermi level, averaged over about 0.1 eV, is 0.48 per eV per atom. Its spin polarisation is 100%, in favour of the majority spin. It is a half-metal: the minority spin has a gap of 2.98 eV, with the Fermi level 2.78 eV above the gap's lower edge."]}, "run_times": {"this_calculation": ["The learned potential PET-OMat, first guess at the structure, which DFT may not use (22 atoms): 8 s on 4 vCPUs (Intel Xeon).", "PBE+D3 single point, 2 runs (22 atoms): 8 s (100 k-points, light settings) and 34 s (48 k-points, spin-polarised) on 4 vCPUs (AMD EPYC).", "PBE+D3 single point, 54 runs (spin-polarised): from 8 s (22 atoms, 96 k-points, light settings) to 9.0 min (44 atoms, 48 k-points, light settings) on 16 vCPUs, summing to 48 min.", "PBE+D3 single point (44 atoms, 48 k-points, spin-polarised, light settings): 4.5 min on 32 vCPUs (AMD EPYC).", "PBE+D3 relaxation, 6 runs (spin-polarised): from 3.9 min (44 atoms, 90 k-points, 8 steps) to 14 min (44 atoms, 100 k-points, 14 steps) on 16 vCPUs, summing to 47 min.", "PBE+D3 single point with band energies, 4 runs (22 atoms, 512 k-points, spin-polarised): from 66 s (bands at 15 k-points) to 2.7 min (bands at 268 k-points) on 16 vCPUs, summing to 7.6 min.", "s-dftd3, D3 dispersion energies at several volumes (22 atoms): 1 s on 4 vCPUs (AMD EPYC).", "Together these used 30 vCPU-hours."]}}